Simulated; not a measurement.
{"formula": "DyTlPo2", "space_group": "R-3m", "property": "relaxed structure and formation energy", "method": {"name": "r²SCAN+rVV10", "program": "Our DFT code, and our DFT code for spin–orbit coupling", "known_error": "On compounds with a large volume per atom in our tests, it missed measured formation enthalpies by 0.06 eV per atom and volumes by 1.7% on average."}, "notes": ["DFT took every step of the relaxation. No distortion of lower symmetry was looked for, except any that an order of spins or orbitals brings, so the crystal may be unstable against one.", "The values with spin–orbit coupling rest on a further run, with no atom moved. All the others leave it out. In our tests on six compounds, our DFT code and VASP differed by 0.01 eV per atom on average in the coupling's effect on the formation energy.", "The hull is built from a list of measured and predicted phases of these elements, in the same method. Most of those were relaxed by a learned potential and then loosely by DFT, which in a few left the potential's cell as it was.", "The density takes Po's mass number as 209.", "Our list of phases has no other structure of this formula, so none was compared.", "Nearly all the compounds of Po from which the hull is built are copies of like elements' compounds, so a missing competing phase is likelier than usual.", "Dy is calculated as trivalent, with its 4f electrons held in the core, so their moment and levels are left out. Its PAW file is pslibrary's, regenerated with an added f projector that was set by agreement with VASP.", "Polonium has no stable isotope, so this crystal is radioactive.", "Without spin–orbit coupling, the gap in r²SCAN+rVV10 of a compound of Pb, Bi or Po can be far wider than the real one, as it is in PbTe and Bi₂Te₃.", "With spin–orbit coupling a gap in r²SCAN+rVV10 is usually too narrow, so it needn't be nearer the real one than the gap without."], "caution": "Some of these results are doubtful; see the notes after them.", "values": {"formation_energy_eV_per_atom": -0.976, "energy_above_hull_meV_per_atom": 0, "band_gap_eV": 0.59, "gap_is_direct": false, "least_direct_gap_eV": 1.24, "density_g_per_cm3": 9.07, "volume_Å3_per_atom": 35.93, "magnetic_order_without_4f_moments": "none", "formation_energy_with_spin_orbit_eV_per_atom": -0.846, "band_gap_with_spin_orbit_eV": 0.0, "dimensions_of_bonding": 3, "is_polar": false, "nearest_neighbours_Å": {"Dy–Po": 3.16, "Tl–Po": 3.47}, "neighbours": {"Dy": "6 Po at 3.16 Å [octahedron]", "Tl": "6 Po at 3.47 Å [octahedron, angles 81 to 99°]", "Po": "3 Dy at 3.16 Å and 3 Tl at 3.47 Å"}, "lowest_mixture_of_other_formulas": [{"formula": "Dy2Po3", "space_group": "Fddd", "share_of_atoms": 0.556, "formation_energy_eV_per_atom": -1.335, "structure_is_by_analogy": true}, {"formula": "DyTl9Po6", "space_group": "I4/m", "share_of_atoms": 0.444, "formation_energy_eV_per_atom": -0.45, "structure_is_by_analogy": true}], "energy_above_that_mixture_meV_per_atom": -35}, "structure": {"cell": {"a": 4.492, "c": 24.672}, "sites": [["Dy", "3a", 0, 0, 0], ["Tl", "3b", 0, 0, 0.5], ["Po", "6c", 0, 0, 0.2601]], "relaxed_in": "r²SCAN+rVV10", "before_relaxation": {"source": "a guess, made by putting other elements into another crystal's structure, with its cell estimated from like compounds, by learned potentials and a fit to DFT's volumes", "space_group": "R-3m", "cell": {"a": 4.526, "c": 25.344}, "sites": [["Dy", "3a", 0, 0, 0], ["Tl", "3b", 0, 0, 0.5], ["Po", "6c", 0, 0, 0.2624]]}}, "notes_on_the_results": {"notes": ["With a gap as narrow as this crystal's, r²SCAN+rVV10 can put the wrong valley lowest, as it does in Ge.", "The formation energy is relative to hcp Dy (with weak ferromagnetic 5d moments in r²SCAN+rVV10; another order or stacking of that metal may lie slightly lower), hcp Tl and simple cubic Po.", "The relaxed crystal is itself among the listed phases, one built by analogy with a form of TlDyTe₂.", "Formation energies here have false steps from one lanthanide to the next. The energy above the hull mostly cancels these steps. These calculations overstate the lanthanides' contraction. In our r²SCAN tests against measured cells, insulators' volumes were typically 2% too large with Pr or Nd and 1 to 2% too small with Dy to Tm, against 0.5% too large with Y, La or Lu.", "No moments survive from a start with parallel spins.", "The band gap is indirect, from the zone-boundary point k = (0, 0, 1.5) to the zone-boundary point k = (0, 0.5, 1). The least direct gap lies at the zone-boundary point k = (0, 0, 1.5). Here k is in the reciprocal axes of the conventional cell.", "With spin–orbit coupling any gap is at most 0.05 eV.", "The earlier builds can't add it with PAW files that hold 4f electrons in the core. The two runs' gaps are none with the coupling and 0.59 eV without it, where one under 0.05 eV counts as none."]}, "run_times": {"relaxation_and_ground_state": ["Our DFT code, r²SCAN+rVV10 single point (4 atoms, 64 k-points, spin-polarised): 30 s on 4 vCPUs (Intel Xeon).", "Our DFT code, r²SCAN+rVV10 relaxation, 2 runs (4 atoms): 1.9 min (64 k-points, 13 steps) and 2.1 min (338 k-points, 8 steps) on 4 vCPUs (Intel Xeon).", "Our DFT code, r²SCAN+rVV10 single point with band energies, 2 runs (4 atoms, 196 k-points): 17 s (bands at 8 k-points) and 27 s (bands at 99 k-points) on 4 vCPUs (Intel Xeon).", "Our DFT code, r²SCAN+rVV10 single point with band energies (4 atoms, 100 k-points, bands at 10 k-points): 12 s on 4 vCPUs (Intel Xeon).", "Our DFT code, r²SCAN+rVV10+SOC single point with band energies (4 atoms, 100 k-points, bands at 10 k-points, with a search for the band edges over many further k-points): 39 s on 4 vCPUs (Intel Xeon).", "Together these used 25 vCPU-minutes."]}}